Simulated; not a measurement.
{"formula": "Tl2BiGaI6", "space_group": "R3", "property": "electric field gradients and quadrupole couplings", "method": {"name": "r²SCAN+rVV10", "program": "dft", "known_error": "In our tests on 74 crystals, 83 quadrupole couplings of various elements lay typically 10% from the measured ones, and within 25% four times in five, though small ones can be far off."}, "notes": ["The gradients are for atoms at rest. Vzz is the tensor's principal value of largest size. A coupling is the size of eQVzz/h, for the isotope's tabulated quadrupole moment Q (Stone, IAEA, INDC(NDS)-0833, 2021, and for Bi arXiv:2503.19488). A site's number counts its element's sites in the structure's order. The gradients are calculated with harder PAW data than usual, which can change the gradients at elements other than Bi by about a tenth.", "Spin–orbit coupling is left out, which can move the gradients at and beside Tl, Bi and I. In our tests it moved some heavy elements' by next to nothing, and Bi's in Bi₂Se₃ by over half.", "The remaining notes are on the crystal's structure and ground state.", "The ground state's two gaps alone don't show whether spin–orbit coupling has inverted the bands.", "Without spin–orbit coupling, the gap in r²SCAN+rVV10 of a compound of Pb, Bi or Po can be far wider than the real one, as it is in PbTe and Bi₂Te₃.", "With spin–orbit coupling a gap in r²SCAN+rVV10 is usually too narrow, unless the bands are inverted, so it needn't be nearer the real one than the gap without."], "values": {"sites": {"Tl1": {"Vzz_1e21_V_per_m2": 3.24, "asymmetry": 0.0}, "Tl2": {"Vzz_1e21_V_per_m2": 3.61, "asymmetry": 0.0}, "Bi": {"Vzz_1e21_V_per_m2": 0.72, "asymmetry": 0.0, "Vzz_axis": "along c", "isotope": "209Bi", "quadrupole_coupling_size_MHz": 7.32, "highest_NQR_line_MHz": 1.22}, "Ga": {"Vzz_1e21_V_per_m2": 0.38, "asymmetry": 0.0, "isotope": "69Ga", "quadrupole_coupling_size_MHz": 1.56, "highest_NQR_line_MHz": 0.778}, "I1": {"Vzz_1e21_V_per_m2": 37.6, "asymmetry": 0.24, "isotope": "127I", "quadrupole_coupling_size_MHz": 626, "highest_NQR_line_MHz": 186}, "I2": {"Vzz_1e21_V_per_m2": 37.0, "asymmetry": 0.23, "isotope": "127I", "quadrupole_coupling_size_MHz": 616, "highest_NQR_line_MHz": 183}}}, "structure": {"cell": {"a": 8.392, "c": 21.041}, "sites": [["Tl", "3a", 0, 0, 0], ["Tl", "3a", 0, 0, 0.4936], ["Bi", "3a", 0, 0, 0.7024], ["Ga", "3a", 0, 0, 0.2055], ["I", "9b", 0.0001, 0.4038, 0.4506], ["I", "9b", 0.0714, 0.7258, 0.2821]], "relaxed_in": "r²SCAN+rVV10", "starting_structure": "a calculated one from the Alexandria database"}, "ground_state": {"method": "r²SCAN+rVV10", "program": "dft", "energy_above_hull_meV_per_atom": 86, "magnetic_order": "none"}, "notes_on_the_results": {"notes": ["By Löwdin's projections, Bi's p orbital along the axis of Vzz holds 0.77 electrons, and the two across it 0.78 each on average. These counts move charge from anions to cations, so they compare only between sites with like neighbours, and to about 0.03 electron. In our tests an imbalance of under 0.2 electron followed the gradient poorly."]}, "run_times": {"this_property": ["r²SCAN+rVV10 single point with electric field gradients (10 atoms, 98 k-points, 800 eV cutoff): 50 s on 16 vCPUs (Intel Xeon).", "r²SCAN+rVV10 single point (10 atoms, 98 k-points): 43 s on 4 vCPUs (Intel Xeon).", "Together these used 16 vCPU-minutes."]}}